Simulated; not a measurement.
{"formula": "TiV2O4", "space_group": "Fd-3m", "property": "surface energy and band edges", "of": {"face": "(3 1 1)", "terminations": ["half a plane of V, with 4 O at 0.67 Å beneath it as cut", "half a plane of V, with 4 O at 0.62 Å beneath it as cut"]}, "method": {"name": "r²SCAN+U (U = 1.4 eV on Ti and 1 eV on V) on a slab, with HSE06 for the band edges that are marked so", "program": "dft", "known_error": "Magnets with a gap are untested, and on ten faces of other crystals ionisation energies were on average 0.8 eV too low in r²SCAN and 0.4 eV off in HSE06, and up to 1.7 and 1.1 too low. No slab in those tests had a U."}, "notes": ["The slab was started in the crystal's magnetic order, and no other was tried at the face.", "The band edges are the crystal's own, and leave out the face's states in the gap, which either side may hold.", "The moments are sizes, for each element's outermost atoms, however deep those lie. Each is within a sphere whose radius is about 0.4 of its atom's shortest bond, so a change in that bond at the face changes the value by that alone.", "The cut leaves half of one plane on each side, and a face that ends in a whole plane can have very different values.", "The cut breaks 14.9 V–O (2.12 to 2.14 Å) and 3.3 Ti–O (1.85 Å) bonds per nm², for the two new faces together.", "The slab's two sides differ, so its energy and stress are their means, and any pair of numbers is in the order of the terminations.", "With a U, the d or f electrons at a face may have several states, and no other was sought.", "The slab is bare and stoichiometric. A learned potential (PET-OMat) chose its cut and starting positions, from which r²SCAN+U relaxed it, with its middle held. A reconstruction may have been missed.", "The remaining notes are on the crystal's structure and ground state.", "In our tests on oxides, the gap in r²SCAN with a U missed measured ones by 0.5 eV on average, and was about as often too wide as too narrow.", "r²SCAN+U can choose the wrong magnetic order, or give one to a crystal that really has none."], "caution": "Some of these results are doubtful; see the notes after them.", "values": {"mean_surface_energy_J_per_m2": 1.61, "ionisation_energy_eV": [3.84, 3.71], "electron_affinity_eV": [2.52, 2.39], "ionisation_energy_hse06_eV": [4.2, 4.05], "electron_affinity_hse06_eV": [2.13, 1.98], "filled_surface_states_above_valence_top_eV": 0.17, "empty_surface_states_below_conduction_bottom_eV": 0.77, "mean_tensile_surface_stress_averaged_over_directions_N_per_m": 0.2, "outer_atoms_move_out_from_slab_middle_A": [{"V": -0.35}, {"V": -0.29}], "moment_within_spheres_of_topmost_atoms_μB": [{"V": 1.92}, {"V": 1.81}], "their_moment_within_spheres_in_the_crystal_μB": [{"V": 2.13}, {"V": 2.13}]}, "structure": {"origin_choice": 2, "cell": {"a": 8.521}, "sites": [["Ti", "8a", 0.125, 0.125, 0.125], ["V", "16d", 0.5, 0.5, 0.5], ["O", "32e", 0.2502, 0.2502, 0.2502]], "relaxed_in": "r²SCAN+U (U = 1.4 eV on Ti and 1 eV on V)", "starting_structure": "a calculated one from the Open Quantum Materials Database", "slab": {"atoms": 168, "thickness_A": 15.4, "surface_cell": {"a": 10.46, "b": 12.06, "gamma": 107.1}}}, "ground_state": {"method": "r²SCAN+U", "program": "dft", "energy_above_hull_meV_per_atom": 0, "magnetic_order": "antiferromagnetic"}, "notes_on_the_results": {"notes": ["The slab has a gap of at most 0.4 eV. That may be because its faces have states of their own or charge passes between them, but also because its d or f electrons have filled other orbitals than in the crystal, so all its values are doubtful.", "Another cut of this face gives 1.61 J/m², as the mean of its two sides.", "The remaining notes are on the crystal's structure and ground state.", "In its magnetic order, a distortion strains the crystal by up to 0.4% and shifts atoms by up to 0.03 Å, which is averaged out in the structure that is given."]}, "run_times": {"this_property": ["The learned potential PET-OMat, first guess at the structure, which DFT may not use (28 atoms): 9 s on 4 vCPUs (AMD EPYC).", "The learned potential PET-OMat, screening and relaxations of candidate slabs, 4 runs: from 3.0 min (at most 96 atoms, 1 face) to 9.2 min (at most 200 atoms, 3 faces) on 16 vCPUs (AMD EPYC), summing to 21 min.", "r²SCAN+U single point, 29 runs (spin-polarised): from 19 s (28 atoms, 100 k-points) to 14 min (140 atoms, 15 k-points, cell with vacuum) on 16 vCPUs (AMD EPYC), summing to 2.3 h.", "r²SCAN+U single point, 3 runs (28 atoms, spin-polarised): from 36 s (48 k-points) to 64 s (40 k-points) on 4 vCPUs (AMD EPYC), summing to 2.4 min.", "r²SCAN+U single point, 4 runs (spin-polarised, cell with vacuum): from 7.3 min (168 atoms, 9 k-points) to 2.2 h (140 atoms, 54 k-points) on 32 vCPUs, summing to 3.2 h.", "r²SCAN+U relaxation in a fixed cell, 9 runs (spin-polarised, cell with vacuum): from 1.7 min (56 atoms, 9 k-points, 6 steps) to 8.2 min (84 atoms, 16 k-points, 7 steps) on 16 vCPUs (AMD EPYC), summing to 40 min.", "r²SCAN+U relaxation in a fixed cell, 5 runs (spin-polarised, cell with vacuum): from 6.5 min (140 atoms, 12 k-points, 3 steps) to 10 min (168 atoms, 6 k-points, 7 steps) on 32 vCPUs (AMD EPYC), summing to 42 min.", "r²SCAN+U single point with band energies (168 atoms, 9 k-points, bands at 14 k-points, spin-polarised, cell with vacuum): 12 min on 32 vCPUs (AMD EPYC).", "r²SCAN+U single point with band energies (28 atoms, 32 k-points, bands at 1 k-point, spin-polarised): 29 s on 4 vCPUs (AMD EPYC).", "r²SCAN+U single point with band energies, 6 runs (spin-polarised, cell with vacuum): from 5.0 min (84 atoms, 16 k-points, bands at 20 k-points) to 21 min (168 atoms, 9 k-points, bands at 14 k-points) on 16 vCPUs (AMD EPYC), summing to 85 min.", "HSE06 single point (28 atoms, 32 k-points, spin-polarised): 75 s on 16 vCPUs (AMD EPYC).", "HSE06 single point, with its SCF unconverged (112 atoms, 4 k-points, spin-polarised, cell with vacuum): 45 min on 32 vCPUs (Intel Xeon).", "HSE06 single point, 5 runs (spin-polarised, cell with vacuum): from 1.8 h (84 atoms, 6 k-points) to 5.8 h (112 atoms, 4 k-points) on 32 vCPUs, summing to 16 h.", "HSE06 single point, 2 runs (56 atoms, spin-polarised, cell with vacuum): 38 min (4 k-points) and 94 min (9 k-points) on 16 vCPUs (AMD EPYC).", "Together these used 770 vCPU-hours.", "These runs were for 7 cuts of its faces together."]}}